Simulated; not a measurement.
{"formula": "ZrCo2Ge2", "space_group": "I4/mmm", "property": "magnetocrystalline anisotropy and orbital moments", "method": {"name": "r²SCAN with spin–orbit coupling, in the projected form, by second variation, summed by tetrahedra", "program": "dft", "known_error": "On 20 ferromagnetic metals in our tests, given their measured structures and orders, it had the measured easy direction for 16 and the anisotropy constant within a factor of two for 10, but another order can reverse its sign. r²SCAN has no unique form for spins that can tilt. On 60 random magnets with small cells, in the DFT code but with smearing, older PAW data and coarser k-meshes, the spin–orbit part in its multicollinear form, which we trust less, differed from the projected form's by a median of 21%, and had the other sign for 6. In the projected form, second variation came within 10% of self-consistent runs for 56 of the 58 of those that had both."}, "notes": ["In the calculated order, spins are opposed in half of the Co–Co pairs at 2.72 Å and in all at 3.85 Å. The real crystal's pattern can be another.", "The anisotropy is for 0 K, and includes the dipolar energy. We haven't tested the orbital moments against measurements.", "The remaining notes are on the crystal's structure and ground state.", "r²SCAN puts the magnetic metals Cr, Fe and Co too low in energy beside many of their compounds, so one that has been made can seem unstable, most of all where that element is among its competing phases.", "r²SCAN can give a metal moments that are too large, or that the real one lacks, and can choose the wrong order."], "caution": "The crystal's structure or ground state is in some doubt; see the notes after the results.", "structure": {"cell": {"a": 3.853, "c": 9.811}, "sites": [["Zr", "2a", 0, 0, 0], ["Co", "4d", 0, 0.5, 0.25], ["Ge", "4e", 0, 0, 0.3758]], "relaxed_in": "r²SCAN", "starting_structure": "a calculated one from the Open Quantum Materials Database"}, "values": {"anisotropy_constant_MJ_per_m3": 0.019, "anisotropy_energy_meV_per_magnetic_atom": 0.0044, "easy_axis": "[110]", "hard_axis": "[1 −1 0]", "direction_is_clear_of_the_k_point_error": true, "orbital_moments_μB": {"spins along [110]": {"Co": 0.046}, "spins along c": {"Co": 0.044}}}, "ground_state": {"method": "r²SCAN", "program": "dft", "energy_above_hull_meV_per_atom": 47, "magnetic_order": "antiferromagnetic", "kind_of_order_is_decided_in_this_method": false}, "notes_on_the_results": {"notes": ["Spin–orbit coupling is added to the collinear state by second variation. In r²SCAN the spin moments within atomic spheres are Co ±0.83 μB.", "The easiest direction is [110]. Spins along c cost 0.0044 meV per magnetic atom more, and along [1 −1 0], the hardest, 0.0648. The barrier between the first two is K = 0.0192 MJ/m³, to within about 0.0057 from the k-points and how they are summed. The order has less symmetry than the crystal, and this is for the domain whose spins are reversed by the shortest step along [1 −1 1] and kept by that along [111].", "In meV per magnetic atom, the energy along c less that along [110] is made of +0.0037 from spin–orbit coupling in second variation with smearing, −0.0023 from removing the smearing and +0.0030 from the dipolar fields between the atoms (without a sample's shape). Half the change in each element's spin–orbit energy is Zr −0.0006, Co −0.0017, Ge +0.0046. That splits what two elements cause together equally between them, and would add up to the first part if second order were exact. Here the shares add up to +0.0023, which is far from it, so they are at best a rough guide to which element causes the anisotropy.", "Orbital moments are means over a site's atoms, projected on orthogonalised (Löwdin) atomic orbitals, in second variation, and positive where parallel to the atom's spin.", "The dipolar part is summed over the spin density of the run without spin–orbit coupling. It leaves out each atom's field on itself, taking an atom to be all the points that lie nearest to it. With touching spheres as the atoms, it would be +0.0028 meV per magnetic atom, in place of +0.0030.", "In its projected form, r²SCAN sees the spin density only along the direction that is being tested, so a tilt of the spins away from that direction has no exchange field.", "The finest k-mesh has 2,048 points. The directions' energies are summed on it by tetrahedra, which have no smearing but converge more slowly with the k-mesh. The density, the spin and orbital moments and the elements' shares have a Gaussian smearing of 0.1 eV. The PAW data and the cutoff, of 561 eV, are the defaults of the DFT code.", "The remaining notes are on the crystal's structure and ground state.", "The magnetic order is undecided, since the lowest states are too close to rank with confidence.", "In its magnetic order, a distortion strains the crystal by up to 1.2%, which is averaged out in the structure that is given."]}, "run_times": {"this_property": ["r²SCAN single point (10 atoms, 256 k-points, spin-polarised): 32 s on 4 vCPUs (Intel Xeon).", "NumPy and SciPy, dipolar sum over the spin density: 6 s on 4 vCPUs (Intel Xeon).", "r²SCAN single point with force-theorem magnetic anisotropy, continued from the converged state, 2 runs (10 atoms, 256 k-points, spin-polarised): 97 s and 5.5 min (2,048-point k-mesh for the non-self-consistent bands) on 4 vCPUs (Intel Xeon).", "Together these used 31 vCPU-minutes."]}}